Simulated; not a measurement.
{"formula": "HgZrF6", "space_group": "Fm-3m", "property": "effective masses", "method": {"name": "r²SCAN without spin–orbit coupling or phonons, as the bare bands' conductivity masses, averaged over each edge's carriers at 300 K", "program": "The DFT code and BoltzTraP2 26.3.1", "known_error": "In our tests against HSE06 with spin–orbit coupling, r²SCAN's mean masses were 8% off for the electrons of 12 semiconductors and 13% off for the holes of nine, which were mostly too light."}, "notes": ["The distance to the next band is the least at one k-point, among the states within 0.1 eV of the edge.", "Spin–orbit coupling on its heavy atoms can change the masses markedly.", "The remaining notes are on the crystal's structure and ground state.", "The gap of a halide in r²SCAN is typically 25 to 35% too narrow, by our tests.", "With spin–orbit coupling a gap in r²SCAN is usually too narrow, so it needn't be nearer the real one than the gap without."], "caution": "Some of these results are doubtful; see the notes after them.", "structure": {"cell": {"a": 8.607}, "sites": [["Hg", "4a", 0, 0, 0], ["Zr", "4b", 0.5, 0.5, 0.5], ["F", "24e", 0.2662, 0, 0]], "relaxed_in": "r²SCAN", "starting_structure": "a calculated one from the Open Quantum Materials Database"}, "values": {"electron_mass_mₑ": 0.86, "electron_density_of_states_mass_mₑ": 1.8, "effective_density_of_conduction_states_at_300_K_per_cm3": 6e+19, "conduction_bottom_at": "X", "distance_to_the_next_conduction_band_eV": 2.23, "hole_mass_mₑ": 1.2, "hole_density_of_states_mass_mₑ": 11, "effective_density_of_valence_states_at_300_K_per_cm3": 9.3e+20, "valence_top_at": "L", "distance_to_the_next_valence_band_eV": 0.0}, "ground_state": {"method": "r²SCAN", "program": "dft", "energy_above_hull_meV_per_atom": 68, "magnetic_order": "none"}, "notes_on_the_results": {"notes": ["Two bands meet at the valence top, to within 5 meV.", "HSE06 puts the conduction bottom at Γ, so the electrons' masses may differ from these."]}, "run_times": {"this_property": ["r²SCAN single point with band energies, 4 runs (8 atoms, 4×4×4 k-mesh): from 3 s (bands at 1 k-point) to 8 s (bands at 124 k-points) on 4 vCPUs, summing to 20 s.", "r²SCAN single point with band energies, 3 runs (8 atoms, 4×4×4 k-mesh): from 4 s (bands at 249 k-points) to 5 s (bands at 320 k-points) on 16 vCPUs, summing to 13 s.", "BoltzTraP2, band interpolation and Boltzmann transport (8 atoms, 3 bands, 447 irreducible k-points): 14 s on 4 vCPUs (AMD EPYC).", "Together these used 5.7 vCPU-minutes."]}}